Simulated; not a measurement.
{"formula": "SrCo4B4", "space_group": "P4_2/n", "property": "plasma frequency and Fermi velocity", "method": {"name": "r²SCAN", "program": "The DFT code and BoltzTraP2 26.3.1", "known_error": "In our tests on 28 metals, its plasma frequencies missed the measured ones by 13% in the median and were mostly too high, most of all in the magnets Fe and FeSn, at 1.7 and 2.6 times the measured."}, "notes": ["BoltzTraP2 interpolated the bands from 378 irreducible k-points. The sums over the Fermi surface are at 300 K, without spin–orbit coupling. The plasma frequency is Drude's, unscreened. All electrons are taken to have one mean free path λ, which isn't calculated. Correlations that make electrons heavier are left out.", "These are the figures of the magnetic order that is given, and can change much with that order.", "The remaining notes are on the crystal's structure and ground state.", "r²SCAN puts the magnetic metals Cr, Fe and Co too low in energy beside many of their compounds, so one that has been made can seem unstable, most of all where that element is among its competing phases.", "r²SCAN can give a metal moments that are too large, or that the real one lacks, and can choose the wrong order."], "values": {"plasma_frequency_eV": 2.27, "rms_fermi_velocity_1e5_m_per_s": 2.59, "resistivity_times_mean_free_path_1e-16_ohm_m2": 27.7, "lowest_plasma_frequency_eV": 2.05, "highest_plasma_frequency_eV": 2.65, "resistivity_times_mean_free_path_along_best_axis_1e-16_ohm_m2": 22.4, "resistivity_times_mean_free_path_along_worst_axis_1e-16_ohm_m2": 31.4, "spin_polarisation_of_current_percent": 97}, "structure": {"origin_choice": 2, "cell": {"a": 7.091, "c": 3.754}, "sites": [["Sr", "2a", 0.25, 0.25, 0.25], ["Co", "8g", 0.1156, 0.6366, 0.1442], ["B", "8g", 0.0507, 0.9144, 0.1461]], "relaxed_in": "r²SCAN", "starting_structure": "a calculated one from the Alexandria database"}, "ground_state": {"method": "r²SCAN", "program": "dft", "energy_above_hull_meV_per_atom": 38, "magnetic_order": "ferromagnetic"}, "notes_on_the_results": {"notes": ["The plasma frequency is 2.05 eV in the ab plane and 2.65 along c, with a root mean square of 2.27.", "The resistivity times λ is 31.4 × 10⁻¹⁶ Ω m² in the ab plane and 22.4 along c, with a harmonic mean of 27.7.", "The mean plasma frequency is 2.25 eV for the majority spin and 0.28 eV for the minority spin, which add in squares. In these sums the two spins have 0.29 and 0.01 states per eV and atom, with root-mean-square velocities of 2.63 and 1.51 × 10⁵ m/s. With one relaxation time, the current's spin polarisation is 97%, in favour of the majority spin."]}, "run_times": {"this_property": ["r²SCAN single point with band energies, 5 runs (18 atoms, 512 k-points, spin-polarised): from 31 s (bands at 63 k-points) to 63 s (bands at 156 k-points) on 16 vCPUs, summing to 4.2 min.", "BoltzTraP2, band interpolation and Boltzmann transport, 3 runs (18 atoms, 15 bands): from 5 s (63 irreducible k-points) to 6 s (378 irreducible k-points) on 4 vCPUs (AMD EPYC), summing to 16 s.", "Together these used 67 vCPU-minutes."]}}